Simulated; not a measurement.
{"formula": "Ti4V(PO4)6", "space_group": "R-3", "property": "Bader charges", "method": {"name": "r²SCAN+U (U = 1.4 eV on Ti and 1 eV on V), with Bader's analysis of the density", "program": "our DFT code", "known_error": "In our tests on over 100 crystals, our DFT code's and VASP's mean charges of an element differed by 0.01 e in the median, and by about 0.3 e at most, in perchlorates, where our DFT code's match a calculation with all the electrons."}, "notes": ["Sites are numbered by element in the order of the structure's list, and are given only where an element's atoms differ by 0.05 e or more.", "A Bader charge is not an oxidation state: in a salt it's usually smaller, and in an alloy it also counts how the atoms share the space.", "Our own script averages the atoms' charges, and gives any maximum of the density on a bond between two like atoms of a non-metal or metalloid to those atoms.", "The remaining notes are on the crystal's structure and ground state.", "In our tests on oxides, the gap in r²SCAN with a U missed measured ones by 0.5 eV on average, and was about as often too wide as too narrow.", "r²SCAN+U can choose the wrong magnetic order, or give one to a crystal that really has none."], "caution": "The crystal's structure or ground state is in some doubt; see the notes after the results.", "structure": {"cell": {"a": 8.583, "c": 20.738}, "sites": [["Ti", "6c", 0, 0, 0.1458], ["Ti", "6c", 0, 0, 0.3676], ["V", "3a", 0, 0, 0], ["P", "18f", 0.0067, 0.2911, 0.7465], ["O", "18f", 0.0102, 0.1917, 0.8079], ["O", "18f", 0.0123, 0.1922, 0.6871], ["O", "18f", 0.024, 0.197, 0.418], ["O", "18f", 0.0263, 0.8418, 0.9225]], "relaxed_in": "r²SCAN+U (U = 1.4 eV on Ti and 1 eV on V)", "starting_structure": "a guess, made by putting other elements into another crystal's structure, and relaxing or resizing it with learned potentials"}, "values": {"mean_charges_e": {"Ti": 2.51, "V": 1.64, "P": 3.91, "O": -1.46}, "charges_of_unlike_sites_e": {"Ti1": 2.48, "Ti2": 2.53, "O1": -1.43, "O2": -1.49, "O3": -1.44, "O4": -1.5}, "mean_basin_volumes_Å3": {"Ti": 6.8, "V": 12.0, "P": 2.8, "O": 15.7}}, "ground_state": {"method": "r²SCAN+U", "program": "our DFT code", "energy_above_hull_meV_per_atom": 0, "magnetic_order": "ferromagnetic", "kind_of_order_is_decided_in_this_method": false}, "notes_on_the_results": {"notes": ["The remaining notes are on the crystal's structure and ground state.", "The magnetic order is undecided, since the lowest states are too close to rank with confidence. The spins lie 8.5 Å or more apart and hardly couple, so they would be paramagnetic at all but the lowest temperatures."]}, "run_times": {"this_property": ["Our DFT code, r²SCAN+U single point with Bader charges (35 atoms, 128 k-points, spin-polarised): 55 s on 16 vCPUs (AMD EPYC)."]}}